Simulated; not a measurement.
{"formula": "BaTiF6", "space_group": "R-3m", "property": "effective masses", "method": {"name": "r²SCAN without spin–orbit coupling or phonons, as the bare bands' conductivity masses, averaged over each edge's carriers at 300 K", "program": "The DFT code and BoltzTraP2 26.3.1"}, "notes": ["A carrier's mass is the harmonic mean over directions.", "The distance to the next band is the least at one k-point, among the states within 0.1 eV of the edge.", "Coordinates of k are in the reciprocal axes of the conventional cell.", "The remaining notes are on the crystal's structure and ground state.", "The gap of a halide in r²SCAN is typically 25 to 35% too narrow, by our tests."], "caution": "Some of these results are doubtful; see the notes after them.", "structure": {"cell": {"a": 7.407, "c": 7.223}, "sites": [["Ba", "3a", 0, 0, 0], ["Ti", "3b", 0, 0, 0.5], ["F", "18h", 0.1163, 0.8837, 0.6562]], "relaxed_in": "r²SCAN", "starting_structure": "a calculated one from the Materials Project"}, "values": {"electron_mass_mₑ": 11, "electron_masses_by_direction_mₑ": {"in the ab plane": 10, "along c": 12}, "electron_density_of_states_mass_mₑ": 14, "effective_density_of_conduction_states_at_300_K_per_cm3": 1.4e+21, "conduction_bottom_at": "zone-boundary point k = (0.5, 0.5, 0)", "distance_to_the_next_conduction_band_eV": 0.0, "hole_mass_mₑ": 3.3, "hole_masses_by_direction_mₑ": {"in the ab plane": 2.5, "along c": 10}, "hole_density_of_states_mass_mₑ": 3.9, "effective_density_of_valence_states_at_300_K_per_cm3": 2e+20, "valence_top_at": "Γ", "distance_to_the_next_valence_band_eV": 0.38}, "ground_state": {"method": "r²SCAN", "program": "dft", "energy_above_hull_meV_per_atom": 0, "magnetic_order": "none"}, "notes_on_the_results": {"on_the_method": {"known_error": "We have no test on bands as narrow as its electrons' and holes', whose masses depend strongly on the functional, and whose real carriers often hop as small polarons."}}, "run_times": {"this_property": ["r²SCAN single point with band energies (8 atoms, 100 k-points, bands at 72 k-points): 7 s on 4 vCPUs (Intel Xeon).", "r²SCAN single point with band energies, 3 runs (8 atoms, 100 k-points): from 3 s (bands at 320 k-points) to 4 s (bands at 267 k-points) on 16 vCPUs (AMD EPYC), summing to 10 s.", "BoltzTraP2, band interpolation and Boltzmann transport (8 atoms, 6 bands, 299 irreducible k-points): 7 s on 4 vCPUs (Intel Xeon).", "Together these used 3.6 vCPU-minutes."]}}